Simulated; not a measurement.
{"formula": "Sr2MgPt", "space_group": "R3m", "property": "electric field gradients and quadrupole couplings", "method": {"name": "r²SCAN+rVV10", "program": "our DFT code", "known_error": "In our tests on 74 crystals, 83 quadrupole couplings of various elements lay typically 10% from the measured ones, and within 25% four times in five, though small ones can be far off."}, "notes": ["The gradients are for atoms at rest. Vzz is the tensor's principal value of largest size. A coupling is the size of eQVzz/h, for the isotope's tabulated quadrupole moment Q (Stone, IAEA, INDC(NDS)-0833, 2021). A site's number counts its element's sites in the structure's order. The gradients are calculated with harder PAW data than usual, which can change the gradients at elements other than Pt by about a tenth.", "Spin–orbit coupling is left out, which can move the gradients at and beside Pt. In our tests it moved some heavy elements' by next to nothing, and Bi's in Bi₂Se₃ by over half.", "The gradient at Pt is what is left of large parts that cancel. In our repeats of gradients over 0.3 × 10²¹ V/m² that passed our other checks, our DFT code's and VASP's sizes differed by over a quarter at 3 of 36 sites of Pd and 12 of 55 of Pt."], "caution": "Some of these results are doubtful; see the notes after them.", "structure": {"cell": {"a": 4.518, "c": 23.486}, "sites": [["Sr", "3a", 0, 0, 0], ["Sr", "3a", 0, 0, 0.1776], ["Mg", "3a", 0, 0, 0.422], ["Pt", "3a", 0, 0, 0.7567]], "relaxed_in": "r²SCAN+rVV10", "starting_structure": "a calculated one from the Alexandria database"}, "values": {"sites": {"Sr1": {"Vzz_1e21_V_per_m2": 0.12, "asymmetry": 0.0, "isotope": "87Sr", "quadrupole_coupling_size_MHz": 0.905, "highest_NQR_line_MHz": 0.151}, "Sr2": {"Vzz_1e21_V_per_m2": -0.01}, "Mg": {"Vzz_1e21_V_per_m2": 2.4, "asymmetry": 0.0, "isotope": "25Mg", "quadrupole_coupling_size_MHz": 11.5, "highest_NQR_line_MHz": 3.46}}}, "ground_state": {"method": "r²SCAN+rVV10", "program": "our DFT code", "energy_above_hull_meV_per_atom": 69, "magnetic_order": "none"}, "notes_on_the_results": {"notes": ["By Löwdin's projections, Pt's d orbitals hold 9.36 electrons, and dxy + dx²−y² − (dxz + dyz)/2 − dz² is +0.01, with z along the axis of Vzz. These counts move charge from anions to cations, so they compare only between sites with like neighbours, and to about 0.03 electron. A positive imbalance makes Vzz more positive, but uneven p orbitals, which aren't counted, often outweigh it.", "At Sr1, Sr2 and Mg, a coarser mesh of k-points may change the gradient by up to a quarter, or by 0.04 × 10²¹ V/m² where it is small.", "At Sr2 the asymmetry comes out as 0.00, and 87Sr's coupling and highest NQR line as 0.08 and 0.013 MHz. Only Vzz is given as a value, and it shows only that the gradient is near zero, since in a metal so small a one may be mostly the k-mesh's noise.", "The remaining notes are on the crystal's structure and ground state.", "No moments are counted, by the atomic spheres and the net moment, but the run that gives the ground state's energy is spin-polarised, which the real crystal may not be. Its spin density's absolute value adds up to 0.12 μB per atom. Other results here may be for a state without spin."]}, "run_times": {"this_property": ["Our DFT code, r²SCAN+rVV10 single point with electric field gradients, 2 runs (4 atoms, 800 eV cutoff): 19 s (2,916 k-points) and 55 s (8,000 k-points) on 16 vCPUs (AMD EPYC).", "Our DFT code, r²SCAN+rVV10 single point (4 atoms, 1,728 k-points, spin-polarised): 77 s on 16 vCPUs (AMD EPYC).", "Together these used 40 vCPU-minutes."]}}